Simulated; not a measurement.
{"formula": "SrZnCr(PO4)2", "space_group": "P-1", "property": "surface energy and band edges", "of": {"face": "(-1 1 1)", "termination": "Zn (out of ZnO), with O (out of ZnO) at 0.28 Å and O at 0.53 Å beneath it as cut"}, "method": {"name": "r²SCAN+U (U = 1 eV on Cr) on a slab, with HSE06 for the band edges that are marked so", "program": "dft", "known_error": "Magnets with a gap are untested, and on ten faces of other crystals ionisation energies were on average 0.8 eV too low in r²SCAN and 0.4 eV off in HSE06, and up to 1.7 and 1.1 too low. No slab in those tests had a U."}, "notes": ["The slab was started in the crystal's magnetic order, and no other was tried at the face.", "The moments are sizes, for each element's outermost atoms, however deep those lie. Each is within a sphere whose radius is about 0.4 of its atom's shortest bond, so a change in that bond at the face changes the value by that alone.", "The cut isn't flat, but goes round some atoms.", "The cut breaks 7.7 Sr–O (2.58 to 2.84 Å), 5.1 Zn–O (2.01 to 2.39 Å) and 2.6 Cr–O (2.37 Å) bonds per nm², for the two new faces together.", "In the slab's middle, the orbitals that have a U started from the crystal's own filling. Near its faces they went on from a thinner slab's, which had started from that too. The free atoms were slightly shaken. The outer ions' other fillings weren't searched, and one may lie lower.", "The slab is bare and stoichiometric. A learned potential (PET-OMat) chose its cut and starting positions, from which r²SCAN+U relaxed it, with its middle held. A reconstruction may have been missed.", "The remaining notes are on the crystal's structure and ground state.", "In our tests on oxides, the gap in r²SCAN with a U missed measured ones by 0.5 eV on average, and was about as often too wide as too narrow.", "r²SCAN+U can choose the wrong magnetic order, or give one to a crystal that really has none."], "caution": "Some of these results are doubtful; see the notes after them.", "structure": {"cell": {"a": 5.584, "b": 6.712, "c": 9.273, "alpha": 109.19, "beta": 102.65, "gamma": 98.8}, "sites": [["Sr", "2i", 0.2447, 0.2029, 0.4434], ["Zn", "2i", 0.5043, 0.4006, 0.1383], ["Cr", "2i", 0.1325, 0.8477, 0.0424], ["P", "2i", 0.1104, 0.5809, 0.2667], ["P", "2i", 0.3389, 0.0215, 0.794], ["O", "2i", 0.1195, 0.9254, 0.847], ["O", "2i", 0.1403, 0.415, 0.1096], ["O", "2i", 0.1555, 0.8039, 0.2534], ["O", "2i", 0.1559, 0.4781, 0.7128], ["O", "2i", 0.2444, 0.991, 0.6209], ["O", "2i", 0.3135, 0.5673, 0.4006], ["O", "2i", 0.4468, 0.1024, 0.1798], ["O", "2i", 0.4561, 0.2649, 0.9046]], "relaxed_in": "r²SCAN+U (U = 1 eV on Cr)", "starting_structure": "a calculated one from the Materials Project", "slab": {"atoms": 130, "thickness_A": 19.9, "surface_cell": {"a": 8.05, "b": 9.72, "gamma": 94.7}}}, "values": {"surface_energy_J_per_m2": 0.48, "ionisation_energy_eV": 4.5, "electron_affinity_eV": 2.1, "ionisation_energy_hse06_eV": 5.32, "electron_affinity_hse06_eV": 1.66, "gap_at_face_eV": 2.39, "tensile_surface_stress_averaged_over_directions_N_per_m": 0.2, "outer_atoms_move_out_from_slab_middle_A": {"Zn": -0.51}, "moment_within_spheres_of_topmost_atoms_μB": {"Cr": 2.97}, "their_moment_within_spheres_in_the_crystal_μB": {"Cr": 3.07}}, "ground_state": {"method": "r²SCAN+U", "program": "dft", "energy_above_hull_meV_per_atom": 37, "magnetic_order": "antiferromagnetic"}, "notes_on_the_results": {"notes": ["In HSE06 the crystal and the slab may have their open shells in different states, so its band edges are less sure."]}, "run_times": {"this_property": ["The learned potential PET-OMat, first guess at the structure, which DFT may not use (26 atoms): 12 s on 4 vCPUs (AMD EPYC).", "The learned potential PET-OMat, screening and relaxations of candidate slabs, 4 runs: from 75 s (at most 96 atoms, 1 face) to 12 min (at most 96 atoms, 12 faces) on 16 vCPUs (AMD EPYC), summing to 25 min.", "r²SCAN+U relaxation in a fixed cell, 9 runs (spin-polarised): from 26 s (26 atoms, 36 k-points, 6 steps) to 4.0 min (78 atoms, 9 k-points, cell with vacuum, 7 steps) on 16 vCPUs, summing to 18 min.", "r²SCAN+U single point, 12 runs (spin-polarised): from 18 s (52 atoms, 6 k-points, cell with vacuum) to 3.1 min (78 atoms, 12 k-points, cell with vacuum) on 16 vCPUs, summing to 14 min.", "r²SCAN+U single point with band energies, 4 runs (spin-polarised): from 32 s (26 atoms, 36 k-points, bands at 1 k-point) to 7.0 min (130 atoms, 9 k-points, bands at 17 k-points, cell with vacuum) on 16 vCPUs, summing to 15 min.", "HSE06 single point with band energies (26 atoms, 36 k-points, bands at 4 k-points, spin-polarised): 1.8 min on 16 vCPUs (AMD EPYC).", "HSE06 single point, 2 runs (52 atoms, 6 k-points, spin-polarised, cell with vacuum): 18 to 20 min each on 16 vCPUs (AMD EPYC).", "HSE06 single point (78 atoms, 4 k-points, spin-polarised, cell with vacuum): 2.2 h on 32 vCPUs (Intel Xeon).", "Together these used 99 vCPU-hours.", "These runs were for 3 cuts of its faces together."]}}